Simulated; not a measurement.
{"formula": "PrCdGa", "space_group": "P-62m", "property": "plasma frequency and Fermi velocity", "method": {"name": "r²SCAN", "program": "Our DFT code and BoltzTraP2 26.3.1", "known_error": "In our tests on 28 metals, its plasma frequencies missed the measured ones by 13% in the median and were mostly too high, most of all in the magnets Fe and FeSn, at 1.7 and 2.6 times the measured."}, "notes": ["BoltzTraP2 interpolated the bands from 3480 irreducible k-points. The sums over the Fermi surface are at 300 K, without spin–orbit coupling. The plasma frequency is Drude's, unscreened. All electrons are taken to have one mean free path λ, which isn't calculated. Correlations that make electrons heavier are left out.", "The remaining notes are on the crystal's structure and ground state.", "Pr is calculated as trivalent, with its 4f electrons held in the core, so their moment and levels are left out. Its PAW file is pslibrary's, regenerated with an added f projector that was set by agreement with VASP."], "caution": "Some of these results are doubtful; see the notes after them.", "values": {"plasma_frequency_eV": 1.38, "rms_fermi_velocity_1e5_m_per_s": 3.67, "resistivity_times_mean_free_path_1e-16_ohm_m2": 101, "lowest_plasma_frequency_eV": 0.97, "highest_plasma_frequency_eV": 1.96, "resistivity_times_mean_free_path_along_best_axis_1e-16_ohm_m2": 52.3, "resistivity_times_mean_free_path_along_worst_axis_1e-16_ohm_m2": 190}, "structure": {"cell": {"a": 7.445, "c": 4.517}, "sites": [["Pr", "3f", 0.4201, 0, 0], ["Cd", "3g", 0.7533, 0, 0.5], ["Ga", "1a", 0, 0, 0], ["Ga", "2d", "1/3", "2/3", 0.5]], "relaxed_in": "r²SCAN", "starting_structure": "a calculated one from the Materials Project"}, "ground_state": {"method": "r²SCAN", "program": "our DFT code", "energy_above_hull_meV_per_atom": 9, "magnetic_order_without_4f_moments": "none"}, "notes_on_the_results": {"notes": ["The plasma frequency is 0.97 eV in the ab plane and 1.96 along c, with a root mean square of 1.38. On their own k-mesh, these sums have 0.13 states per eV and atom at the Fermi level.", "The resistivity times λ is 190 × 10⁻¹⁶ Ω m² in the ab plane and 52.3 along c, with a harmonic mean of 101.", "In this method it has few carriers, whose number rests on a slight overlap of the bands, so these figures are only rough."]}, "run_times": {"this_property": ["Our DFT code, r²SCAN single point with band energies, 2 runs (9 atoms, 243 k-points): 29 s (bands at 48 k-points) and 37 s (bands at 96 k-points) on 4 vCPUs (AMD EPYC).", "Our DFT code, r²SCAN single point with band energies, 10 runs (9 atoms, 243 k-points): from 22 s (bands at 320 k-points) to 85 s (bands at 1,740 k-points) on 16 vCPUs (AMD EPYC), summing to 6.9 min.", "BoltzTraP2, band interpolation and Boltzmann transport, 5 runs (9 atoms, 6 bands): from 3 s (48 irreducible k-points) to 21 s (1,344 irreducible k-points) on 4 vCPUs (Intel Xeon), summing to 39 s.", "BoltzTraP2, band interpolation and Boltzmann transport (9 atoms, 6 bands, 3,480 irreducible k-points): 83 s on 32 vCPUs (AMD EPYC).", "Together these used 2.7 vCPU-hours."]}}